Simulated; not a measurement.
{"material": "amorphous SiO₂/largely crystalline HfO₂ with an oxide layer of 75% Ca and 25% Mg", "family": "dipole layers between amorphous silica and largely crystalline hafnia", "design": {"dopant": "Ca", "codopant": "Mg", "share": 25}, "added_cations_1e14_per_cm2": {"Ca": 5.44, "Mg": 1.81}, "method": "Learned potentials made this structure. NEP89 quenched the two films, and PET-MAD relaxed them, and then, with every mass set to 25 u, melted the middle of the stack at 5000 K, held it at 3200 K for 4.5 ps, cooled it to 1400 K in 9 ps and then to 100 K, and relaxed it. r²SCAN at 500 eV (PAW, Γ point, dipole correction) then relaxed it for up to 12 steps, towards 0.12 eV/Å. Atoms tagged 0 stayed where the potentials put them, and those tagged 2 moved as one body. The undoped stacks' and crystalline oxides' values were calculated beforehand in the DFT code, with the same PAW files. A threshold shift is the vacuum step of a blank, which is the same stack with a layer of HfO₂, less this stack's.", "check_against_measurements": "This method missed its check: for six elements, differences between mean shifts were 0.32 V off, where 0.25 was allowed and predicting no change gives 0.44. That supports a large change's direction, and not its size. The other quantities are unchecked. No measured shift was compared for Ca.", "limits": "There is no silicon channel, gate metal or fixed charge, and the layer was put at the interface by hand. The potentials have no explicit long-range electrostatics. PET-MAD's energies favour large dipoles more than r²SCAN's do, so it probably exaggerates differences between layers. The slab's free faces can set its gap. The melt's height is fixed by an assumed volume for each oxide, which the added thickness mostly repeats.", "note": "This is one small glass. Its step scatters from glass to glass by 0.6 to 1.2 V, depending on the layer, so only the mean of many is a prediction. A state's shares are as the DFT code divides it among the atoms, and another division would give other shares.", "zero_of_the_shifts": "The blank only adds HfO₂ to HfO₂, which should shift nothing, yet its vacuum step lies 0.26 ± 0.05 V from that of the stack with no layer, for an unknown cause. So the zero of these shifts is unsure by about that much, and those from the blank were mostly more negative than the measured ones.", "threshold_shift_of_all_cells_V": {"mean": -0.756, "standard_error": 0.079, "cells": 127, "mean_from_the_stack_with_no_layer": -0.495}, "r2SCAN": {"vacuum_step_hafnia_less_silica_eV": -0.34, "slab_gap_eV": 4.422, "highest_filled_state_shares": {"Si": 0.0, "O": 0.95, "Hf": 0.04, "Mg": 0.0, "Ca": 0.0}, "lowest_empty_state_shares": {"Si": 0.08, "O": 0.63, "Hf": 0.14, "Mg": 0.03, "Ca": 0.12}, "threshold_shift_V": -1.513, "largest_force_left_eV_per_angstrom": 0.091, "dopants": {"Ca": {"effective_coordination_number": 4.72, "oxygen_bond_angstrom": 2.317, "share_of_its_oxygens_on_Si": 0.42, "share_of_its_oxygens_on_Hf": 0.58}, "Mg": {"effective_coordination_number": 3.82, "oxygen_bond_angstrom": 1.973, "share_of_its_oxygens_on_Si": 0.62, "share_of_its_oxygens_on_Hf": 0.38}}, "Si_O_Si_bridges": 44, "oxygens_on_one_Si": 8, "O_O_bonds": 0}, "structure_from_the_learned_potentials": {"cell_angstrom": [10.5, 10.5, 28.0], "elements": "Si Si Si O O O O O Si O O O O O O O O O Si O Si O O O Si O O O O O Si O Si O O Si Si O Si Si Si O O O Si O O O Si O O Si O Si Si O O O O O O O O Si O O O Si Si O Si Si Hf O O Hf Hf O Hf O O O O O O Hf O Hf O Hf Hf O O Hf Hf O O O O Hf O O Hf O O O O Hf Hf Hf O Hf O O O O O Hf O O O O O Hf O Hf Hf O Hf O O O Hf O Hf O O O O O Hf O O O O Mg O Mg Ca Ca Ca Ca O O Ca O O O Ca O", "tags": "1010001100100101101101001010101101011000111101100110110100011001010110001221222122211212222212121222111211211122111121211121212211112222212111211111111111111111", "positions_angstrom": [[6.252, 7.609, 11.06], [5.356, 6.507, 5.688], [5.491, 1.587, 9.015], [4.18, 5.397, 5.527], [1.628, 4.806, 5.455], [1.114, 8.47, 7.622], [4.933, 2.615, 10.105], [5.606, 4.039, 12.197], [8.049, 5.33, 5.9], [6.78, 2.412, 8.353], [8.195, 3.674, 11.332], [6.089, 2.103, 5.836], [2.906, 4.525, 7.751], [3.098, 3.664, 11.831], [0.042, 10.028, 5.823], [7.901, 5.019, 13.509], [7.094, 6.206, 11.174], [6.75, 5.894, 5.094], [2.936, 5.57, 9.055], [7.228, 8.937, 11.226], [1.043, 8.726, 6.03], [5.618, 7.759, 9.57], [2.514, 9.02, 5.47], [9.442, 9.755, 8.156], [0.546, 1.633, 9.401], [4.476, 9.098, 7.374], [5.048, 7.772, 12.135], [7.927, 3.803, 6.408], [9.207, 1.789, 13.015], [8.487, 1.21, 6.605], [8.244, 5.202, 11.966], [1.446, 0.392, 9.924], [0.017, 8.71, 8.78], [9.616, 6.092, 11.646], [3.513, 2.834, 5.814], [1.648, 2.994, 11.622], [8.716, 2.11, 11.535], [0.571, 7.324, 5.369], [4.574, 1.642, 6.187], [4.758, 7.742, 8.208], [4.488, 3.847, 11.115], [9.627, 1.704, 10.223], [5.945, 0.156, 9.574], [5.23, 10.383, 12.079], [0.358, 5.767, 5.808], [1.399, 2.895, 9.974], [0.739, 8.596, 10.215], [5.62, 6.753, 7.27], [9.351, 6.058, 8.334], [1.646, 5.723, 10.089], [8.891, 4.89, 9.27], [4.083, 9.208, 5.793], [4.261, 5.067, 9.962], [0.776, 5.746, 11.526], [9.804, 0.37, 7.027], [9.52, 7.465, 9.032], [4.896, 7.964, 5.069], [0.142, 5.61, 7.429], [4.504, 1.344, 7.792], [7.376, 1.196, 11.389], [6.811, 3.528, 15.817], [0.369, 1.413, 7.732], [4.37, 0.25, 5.369], [4.209, 9.165, 12.473], [9.456, 5.36, 5.073], [0.545, 9.837, 12.395], [3.315, 7.041, 8.374], [1.461, 9.756, 11.103], [6.494, 10.414, 11.094], [8.207, 6.273, 7.22], [3.06, 4.377, 6.128], [7.349, 2.369, 6.816], [6.41, 7.973, 17.491], [9.942, 5.276, 22.875], [6.445, 8.083, 22.93], [8.112, 10.497, 18.738], [1.195, 9.234, 22.499], [9.944, 0.026, 22.876], [8.192, 3.983, 22.504], [9.959, 2.837, 15.611], [1.194, 7.764, 21.109], [1.192, 5.24, 20.917], [2.942, 5.276, 22.871], [8.156, 1.582, 17.361], [9.492, 4.324, 17.929], [2.944, 1.4, 21.401], [1.544, 1.734, 12.525], [8.195, 9.233, 22.504], [6.44, 2.833, 22.931], [6.442, 1.397, 21.406], [1.193, 3.984, 22.499], [8.191, 2.512, 21.117], [3.064, 1.543, 15.521], [2.944, 6.65, 21.401], [8.239, 5.586, 18.832], [4.702, 10.489, 20.918], [8.057, 6.749, 17.16], [2.944, 8.086, 22.926], [4.699, 5.24, 20.919], [4.694, 3.984, 22.501], [1.56, 5.903, 16.766], [4.85, 1.176, 17.261], [1.056, 10.023, 18.686], [8.194, 7.763, 21.115], [6.407, 1.279, 19.279], [4.967, 6.534, 17.181], [8.192, 5.237, 20.921], [4.561, 0.294, 15.309], [9.682, 8.501, 16.372], [2.905, 2.176, 17.427], [4.696, 7.764, 21.113], [9.941, 1.398, 21.404], [9.769, 9.854, 14.889], [1.137, 0.997, 17.336], [6.4, 9.225, 19.038], [6.44, 6.628, 19.281], [8.192, 10.488, 20.921], [6.317, 2.651, 17.52], [6.443, 5.274, 22.878], [9.668, 9.206, 18.55], [2.943, 6.138, 19.174], [9.878, 1.177, 19.276], [1.192, 10.489, 20.917], [10.136, 2.436, 17.502], [9.946, 8.085, 22.927], [4.633, 10.299, 18.819], [4.697, 9.234, 22.502], [1.191, 2.513, 21.11], [1.121, 5.354, 18.569], [3.886, 9.348, 14.03], [4.862, 9.229, 16.796], [10.029, 6.45, 19.304], [6.445, 6.647, 21.405], [4.694, 2.514, 21.112], [9.942, 6.649, 21.403], [6.444, 0.024, 22.88], [2.945, 0.026, 22.87], [1.433, 3.429, 18.116], [2.941, 2.836, 22.925], [2.969, 9.29, 11.45], [4.82, 5.323, 18.733], [2.954, 9.184, 18.844], [9.944, 2.835, 22.928], [3.088, 1.243, 19.224], [9.894, 6.945, 15.076], [0.324, 0.794, 13.645], [7.774, 9.408, 16.809], [6.331, 3.391, 13.89], [8.232, 1.09, 15.068], [2.99, 7.713, 17.078], [1.061, 5.464, 14.629], [6.819, 4.61, 9.347], [6.012, 1.313, 14.53], [4.333, 3.652, 17.738], [9.967, 8.079, 13.085], [0.678, 4.22, 12.14], [1.341, 6.679, 12.696], [1.046, 8.786, 17.018], [8.577, 4.938, 15.623], [6.69, 4.189, 18.705]]}, "structure_after_r2SCAN": {"cell_angstrom": [10.5, 10.5, 28.0], "elements": "Si Si Si O O O O O Si O O O O O O O O O Si O Si O O O Si O O O O O Si O Si O O Si Si O Si Si Si O O O Si O O O Si O O Si O Si Si O O O O O O O O Si O O O Si Si O Si Si Hf O O Hf Hf O Hf O O O O O O Hf O Hf O Hf Hf O O Hf Hf O O O O Hf O O Hf O O O O Hf Hf Hf O Hf O O O O O Hf O O O O O Hf O Hf Hf O Hf O O O Hf O Hf O O O O O Hf O O O O Mg O Mg Ca Ca Ca Ca O O Ca O O O Ca O", "tags": "1010001100100101101101001010101101011000111101100110110100011001010110001221222122211212222212121222111211211122111121211121212211112222212111211111111111111111", "positions_angstrom": [[6.342, 7.725, 11.006], [5.356, 6.507, 5.688], [5.488, 1.601, 9.012], [4.18, 5.397, 5.527], [1.628, 4.806, 5.455], [1.114, 8.47, 7.622], [4.905, 2.602, 10.109], [5.761, 4.258, 11.925], [8.049, 5.33, 5.9], [6.78, 2.412, 8.353], [8.289, 3.767, 11.354], [6.089, 2.103, 5.836], [2.906, 4.525, 7.751], [3.183, 3.84, 11.817], [0.042, 10.028, 5.823], [7.987, 5.406, 13.288], [7.216, 6.35, 10.973], [6.75, 5.894, 5.094], [2.962, 5.576, 9.009], [7.358, 9.026, 11.128], [1.043, 8.726, 6.03], [5.588, 7.847, 9.574], [2.514, 9.02, 5.47], [9.442, 9.755, 8.156], [0.707, 1.669, 9.342], [4.476, 9.098, 7.374], [5.224, 7.933, 12.181], [7.927, 3.803, 6.408], [9.449, 1.95, 12.941], [8.487, 1.21, 6.605], [8.383, 5.374, 11.755], [1.574, 0.378, 9.785], [0.017, 8.71, 8.78], [9.776, 6.19, 11.463], [3.513, 2.834, 5.814], [1.803, 3.047, 11.509], [8.898, 2.241, 11.483], [0.571, 7.324, 5.369], [4.574, 1.642, 6.187], [4.758, 7.742, 8.208], [4.537, 3.93, 11.022], [9.826, 1.837, 10.196], [6.018, 0.2, 9.559], [5.426, 10.523, 12.07], [0.358, 5.767, 5.808], [1.649, 2.894, 9.849], [0.799, 8.618, 10.188], [5.62, 6.753, 7.27], [9.351, 6.058, 8.334], [1.688, 5.728, 10.002], [8.878, 4.898, 9.273], [4.083, 9.208, 5.793], [4.322, 5.088, 9.836], [0.883, 5.735, 11.449], [9.804, 0.37, 7.027], [9.527, 7.467, 9.026], [4.896, 7.964, 5.069], [0.142, 5.61, 7.429], [4.504, 1.344, 7.792], [7.605, 1.257, 11.297], [6.978, 4.122, 15.504], [0.369, 1.413, 7.732], [4.37, 0.25, 5.369], [4.352, 9.338, 12.436], [9.456, 5.36, 5.073], [0.815, 9.872, 12.316], [3.315, 7.041, 8.374], [1.654, 9.775, 10.983], [6.662, 10.515, 11.044], [8.207, 6.273, 7.22], [3.06, 4.377, 6.128], [7.349, 2.369, 6.816], [6.664, 8.717, 17.197], [10.229, 6.092, 22.521], [6.732, 8.898, 22.576], [8.41, 11.259, 18.407], [1.482, 10.05, 22.145], [10.231, 0.842, 22.522], [8.48, 4.799, 22.15], [10.411, 3.952, 15.336], [1.481, 8.58, 20.755], [1.479, 6.055, 20.563], [3.23, 6.092, 22.517], [8.47, 2.298, 16.963], [9.766, 5.024, 17.751], [3.231, 2.216, 21.047], [1.817, 1.728, 12.328], [8.483, 10.049, 22.15], [6.728, 3.649, 22.577], [6.73, 2.213, 21.052], [1.48, 4.8, 22.145], [8.478, 3.328, 20.763], [3.326, 2.277, 15.151], [3.232, 7.466, 21.047], [8.516, 6.339, 18.519], [4.989, 11.305, 20.564], [8.304, 7.48, 16.841], [3.232, 8.902, 22.572], [4.986, 6.056, 20.565], [4.981, 4.799, 22.147], [1.882, 6.668, 16.533], [5.093, 1.884, 16.882], [1.317, 10.784, 18.335], [8.481, 8.579, 20.761], [6.706, 2.06, 18.922], [5.243, 7.274, 16.822], [8.48, 6.052, 20.567], [4.72, 0.92, 14.967], [9.949, 8.985, 16.175], [3.174, 2.918, 17.075], [4.983, 8.58, 20.759], [10.228, 2.213, 21.05], [9.952, 10.198, 14.636], [1.392, 1.741, 16.95], [6.669, 10.008, 18.719], [6.701, 7.41, 18.938], [8.48, 11.303, 20.567], [6.541, 3.372, 17.233], [6.73, 6.09, 22.524], [9.939, 9.947, 18.278], [3.238, 6.91, 18.866], [10.169, 1.952, 18.923], [1.479, 11.305, 20.563], [10.418, 3.21, 17.14], [10.234, 8.901, 22.573], [4.894, 11.052, 18.484], [4.984, 10.05, 22.148], [1.478, 3.328, 20.756], [1.41, 6.098, 18.3], [3.944, 9.696, 13.949], [5.157, 9.964, 16.467], [10.308, 7.253, 18.931], [6.732, 7.463, 21.051], [4.981, 3.33, 20.757], [10.23, 7.464, 21.048], [6.731, 0.84, 22.526], [3.232, 0.842, 22.515], [1.728, 4.181, 17.761], [3.229, 3.652, 22.571], [3.193, 9.357, 11.296], [5.082, 6.087, 18.381], [3.228, 9.961, 18.448], [10.231, 3.651, 22.574], [3.363, 2.018, 18.872], [10.155, 7.371, 14.93], [0.539, 0.877, 13.446], [8.058, 10.1, 16.511], [6.585, 3.822, 13.631], [8.327, 1.282, 14.858], [3.26, 8.478, 16.587], [1.299, 5.695, 14.653], [6.794, 4.625, 9.363], [6.229, 1.804, 14.174], [4.595, 4.383, 17.425], [10.147, 8.162, 12.88], [0.711, 4.184, 11.938], [1.487, 6.664, 12.587], [1.295, 9.501, 16.714], [8.717, 5.584, 15.356], [6.958, 4.977, 18.322]]}, "run_times": ["melt and quench of 2 cells with the learned potential PET-MAD, 64 runs (160 atoms): 1,933 to 5,438 s each on 4 vCPUs (AMD EPYC, Intel Xeon).", "r²SCAN relaxation, 127 runs (160 atoms): 93 to 488 s each on 16 vCPUs (AMD EPYC, Intel Xeon).", "HSE06 single point, 4 runs (160 atoms): 426 to 916 s each on 16 vCPUs (AMD EPYC, Intel Xeon)."]}